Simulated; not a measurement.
{"formula": "NiFe2Cl8", "space_group": "C2/m", "property": "relaxed structure and formation energy", "method": {"name": "r²SCAN+U+rVV10 (U = 2.4 eV on Ni and 2.5 eV on Fe)", "program": "dft", "known_error": "On oxides and halides with a U in our tests, it missed measured formation enthalpies by 0.03 eV per atom and volumes by 2% on average. Its competing phases and elements may have used any of our builds. Put on one zero, their energies agreed within 0.13 meV per atom in nine of ten, but about one magnetic run in fifty ended in another state."}, "notes": ["A learned potential took the relaxation's first steps, and DFT finished it. No distortion of lower symmetry was looked for, except any that an order of spins or orbitals brings, so the crystal may be unstable against one.", "The hull is built from a list of measured and predicted phases of these elements, in the same method. Most of those were relaxed by a learned potential and then loosely by DFT, which in a few left the potential's cell as it was.", "The energies of the metals with a U, and of O₂, F₂ and Cl₂, each have a shift that is fitted to measured formation enthalpies.", "A label such as Cl1 counts that element's sites, in the structure's order.", "The formation energy is relative to Ni's fitted energy, Fe's fitted energy and Cl₂'s fitted energy.", "Our list of phases has no other structure of this formula, so none was compared.", "Its gap is called direct or indirect in the zone of the magnetic cell, which is twice as large as the crystal's primitive cell and folds its bands.", "In our tests on five chlorides and bromides, the gap in r²SCAN with a U was up to 1.5 eV too narrow.", "r²SCAN+U+rVV10 can choose the wrong magnetic order, or give one to a crystal that really has none."], "caution": "Some of these results are doubtful; see the notes after them.", "values": {"formation_energy_eV_per_atom": -0.98, "energy_above_hull_meV_per_atom": 70, "band_gap_eV": 2.5, "gap_is_direct": false, "least_direct_gap_eV": 2.53, "density_g_per_cm3": 2.77, "volume_Å3_per_atom": 24.73, "magnetic_order": "antiferromagnetic", "kind_of_order_is_decided_in_this_method": true, "net_moment_μB_per_formula_unit": 0.0, "dimensions_of_bonding": 1, "is_polar": false, "nearest_neighbours_Å": {"Fe–Cl": 2.15, "Ni–Cl": 2.41}, "neighbours": {"Ni": "6 Cl (4 at 2.41 and 2 at 2.43 Å) [NiCl₆ octahedron]", "Fe": "4 Cl (1 at 2.15, 1 at 2.23 and 2 at 2.24 Å) [FeCl₄ tetrahedron, angles 97 to 113°]", "Cl1": "1 Fe at 2.23 Å and 1 Ni at 2.43 Å (Fe–Cl–Ni 126°)", "Cl2": "1 Fe at 2.15 Å", "Cl3": "1 Fe at 2.24 Å and 1 Ni at 2.41 Å (Fe–Cl–Ni 86°)"}, "shortest_distances_of_other_pairs_Å": {"Ni–Fe": 3.19}, "lowest_mixture_of_other_formulas": [{"formula": "FeCl3", "space_group": "R-3", "share_of_atoms": 0.727, "formation_energy_eV_per_atom": -1.054, "structure_is_from": "the Materials Project"}, {"formula": "NiCl2", "space_group": "R-3m", "share_of_atoms": 0.273, "formation_energy_eV_per_atom": -1.039, "structure_is_from": "the Materials Project"}], "energy_above_that_mixture_meV_per_atom": 70}, "structure": {"cell": {"a": 12.577, "b": 7.336, "c": 5.904, "beta": 92.79}, "sites": [["Ni", "2a", 0, 0, 0], ["Fe", "4i", 0.1713, 0, 0.6183], ["Cl", "4i", 0.1626, 0, 0.2403], ["Cl", "4i", 0.337, 0, 0.7234], ["Cl", "8j", 0.0799, 0.2289, 0.7688]], "relaxed_in": "r²SCAN+U+rVV10 (U = 2.4 eV on Ni and 2.5 eV on Fe)", "before_relaxation": {"source": "a calculated one from the Alexandria database", "space_group": "C2/m", "cell": {"a": 11.571, "b": 9.587, "c": 5.922, "beta": 94.07}, "sites": [["Ni", "2a", 0, 0, 0], ["Fe", "4i", 0.1863, 0, 0.6382], ["Cl", "4i", 0.1737, 0, 0.2575], ["Cl", "4i", 0.3682, 0, 0.7368], ["Cl", "8j", 0.0895, 0.1781, 0.7836]]}}, "notes_on_the_results": {"notes": ["The crystal's relaxation moved far from the starting structure.", "Through its 6 Cl, Ni shares edges with 2 Fe, and corners with 2 Fe. Through its 4 Cl, Fe shares an edge with 1 Ni, and a corner with 1 Ni.", "The strongest bonds, judged by their lengths, form chains, and the shortest contact between those is Cl–Cl at 3.64 Å.", "Occupations of the d shells' natural orbitals, out of 1 for each spin, with U = 2.5 eV on Fe and 2.4 eV on Ni: Ni, majority 1.00 × 4, 0.99 and minority 1.00 × 3, 0.18, 0.17; Fe, majority 1.00 × 4, 0.99 and minority 0.26 × 2, 0.22, 0.14, 0.10."]}, "run_times": {"relaxation_and_ground_state": ["The learned potential PET-OMat, first guess at the structure, which DFT may not use (11 atoms): 11 s on 4 vCPUs (AMD EPYC).", "r²SCAN+U+rVV10 single point, 13 runs: from 9 s (11 atoms, 24 k-points, light settings) to 30 s (22 atoms, 12 k-points, spin-polarised, light settings) on 4 vCPUs (Intel Xeon), summing to 3.3 min.", "r²SCAN+U+rVV10 single point, 14 runs (spin-polarised, light settings): from 5 s (22 atoms, 15 k-points) to 31 s (22 atoms, 32 k-points) on 16 vCPUs, summing to 3.2 min.", "r²SCAN+U+rVV10 relaxation, 5 runs (spin-polarised): from 6 s (11 atoms, 32 k-points, 2 steps) to 35 s (22 atoms, 80 k-points, 2 steps) on 16 vCPUs, summing to 89 s.", "r²SCAN+U+rVV10 single point with band energies, 2 runs (22 atoms, 80 k-points, spin-polarised): 50 s (bands at 38 k-points) and 62 s (bands at 56 k-points) on 16 vCPUs (Intel Xeon).", "Together these used 2.0 vCPU-hours."]}}